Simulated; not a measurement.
{"property": "capture of carriers at a defect's level", "host": "monoclinic HfO₂", "formula": "HfO2", "space_group": "P2_1/c", "defect": "In on a site of Hf next to an interstitial H", "symbol": "In_Hf–H_i", "level": "(-1/-2)", "method": "Every value is calculated by DFT, and not measured, in our plane-wave PAW DFT code. Each is under its method's name: the screened hybrid HSE06; DD-r²SCAN, which is r²SCAN with a share of 1/ε∞ = 0.22 of unscreened exact exchange; the middle-range hybrid HISS; or plain r²SCAN, whose gap is too narrow. The cell has 144 sites, on r²SCAN's lattice, with one mean-value k-point and smooth cutoffs centred on 510 eV (HSE06 and HISS) and 540 eV (DD-r²SCAN and r²SCAN). Each charge's start came from a search of many sites, shapes and spins in r²SCAN and HSE06, on an earlier build. HSE06 relaxed those starts. To find two states that a downhill path joins, one charge's structure is then given the other charge and relaxed. Each method relaxed both states at those spins, and followed each along the line through the minima, with closed shells kept unpolarised. Lower electronic states were searched for at both minima's structures, and not at the other points. The points take a looser SCF tolerance than the default, which moved a test's energy by under 0.2 meV. Where the carrier leaves its orbital on the defect, the difference of the two curves is extended as a straight line. Levels have Kumagai and Oba's correction (Phys. Rev. B 89, 195205), and count from that method's own band edges. The ions beyond the cell are added, as a second vibration that a point charge displaces, to the relaxation energies, Huang–Rhys factors, light, barriers and cross-sections. Cross-sections follow Alkauskas, Yan and Van de Walle (Phys. Rev. B 90, 075202), on each method's anharmonic curves. All take HSE06's electron–phonon coupling with the bands within 26 meV of the edge, uncorrected for the cell's charge, and a point charge's Sommerfeld factor at HSE06's harmonic mean mass. That analysis is by our own code. There is no spin–orbit coupling, dispersion term, vibrational entropy or narrowing of the gap by vibrations.", "lab_check": {"result": "This kind missed most of the marks that were set before it was compared with measurements. Only its levels passed. The figures are HSE06's, mostly for Si, Ge and GaN, and no gate oxide or silicon nitride was checked.", "levels": "Passed in HSE06 and DD-r²SCAN, and missed in the other two. 55 of 57 were found, and missed by 0.13 eV on average (10% of the gap), and by up to 0.67. DD-r²SCAN's missed by 0.13, HISS's by 0.18 and r²SCAN's by 0.28. Differences within a host missed by 0.14 eV, which is 90% of their mean size, though those over 0.2 eV had the right sign in 93% of pairs. The only three in oxides (Ga₂O₃ and ZnO) were all about 0.4 eV too shallow (34 to 71% of their depth). HSE06's gaps of GaN and AlN are 8% too narrow, and the other hybrids' 5 to 16% too wide. Oxides' gaps may be further off.", "relaxation_energies": "Missed. 20 were too large by 0.17 eV on average (53% of the measured mean), as an offset and not a factor, and the other hybrids' were larger still. In GaN about 0.07 eV of that comes from how the measured ones are defined. Changes within a host were good to 28%, and those over 0.1 eV had the right sign in 96% of pairs. Ten phonon energies were 37% too low, largely as they leave out the ions beyond the cell.", "light": "Missed. All 16 energies were too low, by 0.45 eV on average (17%; DD-r²SCAN's missed by 12% and HISS's by 11%) and by up to 1.3 in ZnO, though changes over 0.2 eV within a host all had the right sign. Ten widths in GaN were within 11% on average, but their order was unreliable.", "cross_sections": "Missed badly. 30 of 44 got a value. The 16 that release under three times their relaxation energy were off by a median factor of 10, and by up to 10⁵. The other 14 were off by a median factor of about 6,000, and by up to 10¹⁰ or more, nearly all too low, as were all 7 at attractive centres.", "barriers": "Missed. The cross-sections' own had a value for only 11, which missed by 0.02 eV on average, or as much as their size. Of the 16 classical barriers on the curves, 8 were under 0.1 eV, and the rest were 0.12 to 2.3 eV. So a high barrier or a small cross-section here doesn't show that the real capture is slow."}, "known_error": "A random sample, of 69 levels of 25 defects, was repeated in HSE06 in a cell about twice as large, at one k-point. In gaps over 2 eV the levels moved by 0.3% of the gap on average, the relaxation energies by 1.5% of their mean and the barriers by 5% of theirs. In narrower gaps those were 1.3%, 7% and 27%, the last mostly in a few cases. Cross-sections typically moved under twofold, but at worst by over 10⁵ (in Ge). By the later, fuller set of those repeats, about one in nine distances between the minima, and one in seven Huang–Rhys factors, moved by 10% or more. Searching 26 crossings in all coordinates changed their barriers by about 20% of their mean, and lowered 5 by over 0.1 eV. In a small cell, VASP's HSE06 repeated 172 sums of the two relaxation energies to 0.3% of their mean in the wider gaps, and to 0.5% in the narrower. In one more it ended in another electronic state, and was 55% higher. A barrier that rests on an extended curve is rough. Searching 61 defects again, with three times the random moves, found a lower state at 7 of their 183 stable charges (4%).", "definitions": "Q is the mass-weighted distance along the straight line from the higher charge's minimum (x = 0) to the lower's (x = 1). A charge's relaxation energy is its energy at the other's structure above its own minimum. Its phonon energy is from the cell's curvature along Q about that minimum, and its Huang–Rhys factor counts the phonons in its relaxation. A barrier on the curves is the least classical energy at which the two states meet, with the carrier at its band's edge. Tunnelling or a crossing off the line can make a real activation energy far lower, and a repulsive centre's field adds to it. Marcus's is (released − λ)²/4λ, for the mean relaxation energy λ, where the two are within twofold. A capture is inverted if it releases more than the final charge's relaxation energy. Light's energies are vertical ones, between the level and that band's edge. They're given where they lie in the gap and both charges keep the carrier on the defect, and don't show that it glows. A width is at half height, for a Gaussian. It takes one vibration along the line for all those in the cell, and so is narrower than they would give wherever soft and stiff ones both take part. A cross-section is for direct capture by many phonons alone, into one final structure, and is the coefficient over √(3kT/m), with the density-of-states mass. It leaves out capture through excited or hydrogen-like states, other vibrations, Auger capture and light, so a real one can be far larger. The carrier is taken to be in its band, though many oxides trap holes by themselves. A host's atom between the sites, with an empty site beside it, has sometimes just swung aside by about 1 Å, with its bonds whole. A small v is a vacancy.", "notes_with_values_in_HSE06_unless_they_name_another_method": ["In this host HSE06 traps a hole with no defect, about 0.11 eV from its band's edge. So a defect binds one only by as much as its level is deeper than that.", "Some of these results are doubtful; see the notes after them."], "band_gap_eV": {"HSE06": 5.72, "DD-r²SCAN": 6.58, "HISS": 6.58, "r²SCAN": 4.59}, "level_above_valence_band_eV": {"HSE06": 5.77, "DD-r²SCAN": 6.32, "HISS": 6.55, "r²SCAN": 4.89}, "distance_between_the_minima_u½Å": {"HSE06": 2.21, "DD-r²SCAN": 2.32, "HISS": 2.43, "r²SCAN": 1.83}, "longest_move_of_an_atom_Å": {"HSE06": 0.13, "DD-r²SCAN": 0.12, "HISS": 0.13, "r²SCAN": 0.12}, "part_of_each_relaxation_energy_from_ions_beyond_the_cell_eV": 0.28, "states": [{"charge": -1, "net_spin_μB": 1, "structure_in_HSE06": "One H lies between the sites, with 1 O at 0.97 Å. One In lies on a 7-fold site of Hf, with 7 O at 2.08 to 2.37 Å and 1 H at 2.61 Å. Those two atoms are 2.61 Å apart.", "relaxation_energy_eV": {"HSE06": 0.79, "DD-r²SCAN": 0.85, "HISS": 0.9, "r²SCAN": 0.58}, "phonon_energy_meV": {"HSE06": 28, "DD-r²SCAN": 28, "HISS": 28, "r²SCAN": 25}, "Huang_Rhys_factor": {"HSE06": 22.0, "DD-r²SCAN": 23.0, "HISS": 25.0, "r²SCAN": 15.0}}, {"charge": -2, "net_spin_μB": 0, "structure_in_HSE06": "One H lies between the sites, with 1 O at 0.98 Å. One In lies on a 7-fold site of Hf, with 7 O at 2.08 to 2.37 Å and 1 H at 2.62 Å. Those two atoms are 2.62 Å apart.", "relaxation_is_a_rough_one_from_an_extended_curve_in": "r²SCAN", "relaxation_energy_eV": {"HSE06": 0.57, "DD-r²SCAN": 0.65, "HISS": 0.68, "r²SCAN": 0.37}, "phonon_energy_meV": {"HSE06": 27, "DD-r²SCAN": 27, "HISS": 28, "r²SCAN": 21}, "Huang_Rhys_factor": {"HSE06": 14.0, "DD-r²SCAN": 17.0, "HISS": 18.0, "r²SCAN": 7.7}}], "electron_capture": {"reaction": "In_Hf–H_i(-1) + e⁻ → In_Hf–H_i(-2)", "centre": "repulsive", "energy_released_eV": {"HSE06": -0.05, "DD-r²SCAN": 0.26, "HISS": 0.02, "r²SCAN": -0.31}, "barrier_on_the_curves_eV": {"DD-r²SCAN": 0.07}, "Marcus's_barrier_eV": {"HSE06": 0.19, "DD-r²SCAN": 0.08, "HISS": 0.19, "r²SCAN": 0.32}, "absorbed_light_that_frees_the_carrier_eV": {"HSE06": 0.74, "DD-r²SCAN": 1.11, "HISS": 0.93, "r²SCAN": 0.27}, "direct_multiphonon_cross_section_at_300_K_cm²": {"HSE06": 1.6e-19, "DD-r²SCAN": 4.6e-17, "HISS": 3e-19, "r²SCAN": 3.3e-22}, "its_range_among_the_hybrids_in_decades": 2.5, "in_HSE06": {"coupling_eV_per_u½Å": 0.062, "coupling_taken_at": "In_Hf–H_i(-2)", "Sommerfeld_factor_at_300_K": 0.009, "coefficient_at_300_K_cm³_per_s": 1.5e-12, "cross_section_cm²": {"150 K": 3e-22, "450 K": 2.3e-18}, "its_activation_energy_near_300_K_eV": 0.19}}, "hole_capture": {"reaction": "In_Hf–H_i(-2) + h⁺ → In_Hf–H_i(-1)", "centre": "attractive", "energy_released_eV": {"HSE06": 5.77, "DD-r²SCAN": 6.32, "HISS": 6.55, "r²SCAN": 4.89}, "barrier_on_the_curves_eV": {"HSE06": "over 2.5", "DD-r²SCAN": "over 2.5", "HISS": "over 2.5", "r²SCAN": "over 2.5"}, "Marcus's_barrier_eV": {"HSE06": "over 2.5", "DD-r²SCAN": "over 2.5", "HISS": "over 2.5", "r²SCAN": "over 2.5"}, "emitted_light_eV": {"HSE06": 4.98, "DD-r²SCAN": 5.47, "HISS": 5.65, "r²SCAN": 4.31}, "its_width_at_0_K_eV": {"HSE06": 0.48, "DD-r²SCAN": 0.49, "HISS": 0.5, "r²SCAN": 0.44}, "doubts_on_the_cross_section": "In HSE06 the capture releases over three times its relaxation energy, where one vibration gives far too little, and other routes usually take over. An attractive centre often captures much faster through its hydrogen-like states.", "direct_multiphonon_cross_section_at_300_K_cm²": {"HSE06": "under 1e-24", "DD-r²SCAN": "under 1e-24", "HISS": "under 1e-24", "r²SCAN": "under 1e-24"}, "in_HSE06": {"coupling_eV_per_u½Å": 0.0083, "coupling_taken_at": "In_Hf–H_i(-2)", "Sommerfeld_factor_at_300_K": 30.0}}, "agreement_between_methods": {"the_level_lies": {"outside the gap": "HSE06 and r²SCAN", "in the gap's upper half": "DD-r²SCAN and HISS"}, "the_lower_barrier_on_the_curves_is": {"the electron's": "HSE06, DD-r²SCAN, HISS and r²SCAN"}, "the_electron's_capture_is": {"not inverted": "HSE06, DD-r²SCAN, HISS and r²SCAN"}, "the_hole's_capture_is": {"inverted": "HSE06, DD-r²SCAN, HISS and r²SCAN"}, "range_of_λ_among_the_hybrids_as_percent_of_its_mean": 15}, "atoms_in_HSE06": {"orbital_that_takes_the_carrier": "By Löwdin's projections at x = 0.5 and one k-point, which can make like atoms differ, it has 30% on Hf1 (mostly d), 19% on Hf4 (mostly d) and 15% on Hf3 (mostly d), and 16% on the half of the atoms that is furthest from the defect.", "bonds_and_near_distances_that_change_most_Å_from_-1_to_-2": ["Hf1–O11 2.209 → 2.300", "Hf3–O13 2.152 → 2.224", "O12–Hf5 2.119 → 2.050", "Hf3–O16 2.238 → 2.285", "O14–Hf4 2.158 → 2.205", "Hf4–O15 2.091 → 2.136"], "columns": "atom | place at x = 0, in Å from the defect's middle | move to x = 1, in Å | moments at x = 0 and 1, in μB | Bader charges likewise", "nearest_atoms": ["H1 | 0.39 1.25 -0.05 | 0.04 0.01 0.02 | 0.00 0.00 | 0.59 0.59", "In1 | -0.39 -1.25 0.05 | 0.01 0.01 -0.01 | 0.00 0.00 | 2.05 2.04", "O1 | 0.76 0.53 -0.59 | 0.00 0.00 -0.01 | 0.01 0.00 | -1.31 -1.31", "O2 | 1.27 2.88 0.36 | -0.06 -0.05 0.04 | 0.03 0.00 | -1.38 -1.38", "O3 | 1.45 -2.20 0.28 | 0.00 -0.01 0.00 | 0.00 0.00 | -1.34 -1.34", "O4 | -1.06 -2.65 -1.43 | 0.00 0.00 0.00 | 0.00 0.00 | -1.38 -1.39", "O5 | 0.40 -0.47 1.97 | 0.00 0.00 0.00 | 0.00 0.00 | -1.35 -1.35", "O6 | -1.50 -2.76 1.23 | 0.01 0.00 0.00 | 0.00 0.00 | -1.39 -1.39", "O7 | -1.98 -0.02 1.02 | 0.00 0.00 0.00 | 0.00 0.00 | -1.40 -1.40", "O8 | -1.00 2.57 -1.40 | 0.00 0.00 0.00 | 0.00 0.00 | -1.42 -1.42", "O9 | -1.49 -0.06 -1.68 | -0.01 -0.01 0.00 | 0.00 0.00 | -1.40 -1.40", "Hf1 | 2.70 1.58 -0.47 | 0.01 0.07 -0.05 | 0.33 0.00 | 2.50 2.25", "O10 | -1.45 2.47 1.22 | -0.02 0.00 0.01 | 0.00 0.00 | -1.42 -1.42", "Hf2 | 0.05 1.04 -2.65 | 0.00 -0.01 0.00 | 0.01 0.00 | 2.76 2.75", "O11 | 3.22 0.01 0.99 | 0.01 -0.01 0.01 | 0.01 0.00 | -1.41 -1.41", "O12 | 4.31 2.55 -1.50 | 0.12 -0.02 -0.03 | 0.06 0.00 | -1.45 -1.44", "Hf3 | 2.98 3.61 -3.02 | 0.01 0.00 0.08 | 0.09 0.00 | 2.72 2.55", "Hf4 | 4.70 4.03 -0.01 | -0.06 -0.02 -0.03 | 0.19 0.00 | 2.65 2.51", "Hf5 | 5.20 1.00 -2.63 | 0.00 -0.01 -0.01 | 0.04 0.00 | 2.75 2.72", "O13 | 2.21 2.95 -4.92 | -0.01 -0.01 0.02 | 0.00 0.00 | -1.36 -1.36", "O14 | 5.48 4.69 1.90 | -0.01 0.00 -0.01 | 0.00 0.00 | -1.36 -1.36", "O15 | 6.47 2.94 0.28 | -0.01 -0.01 0.00 | 0.00 0.00 | -1.36 -1.36", "O16 | 4.05 5.16 -4.24 | 0.01 0.01 0.01 | 0.00 0.00 | -1.41 -1.41"]}, "curves_in_HSE06": {"columns": "x | Q in u½Å | the cell's energy in eV above its own minimum, of In_Hf–H_i(-1) | of In_Hf–H_i(-2). Brackets mark a point that the curve leaves out, as one charge's electrons are changing their state there or before it, and a dash one that wasn't obtained.", "points": ["-3.24 | -7.18 | 3.662 | –", "-1.29 | -2.86 | 0.384 | (0.631)", "-0.54 | -1.20 | 0.116 | (0.455)", "0.00 | 0.00 | 0.000 | 0.287", "0.25 | 0.55 | 0.029 | 0.184", "0.50 | 1.11 | 0.120 | 0.090", "0.75 | 1.66 | 0.278 | 0.024", "1.00 | 2.21 | 0.505 | 0.000", "1.61 | 3.56 | 1.367 | 0.172", "2.12 | 4.69 | 2.450 | 0.622", "2.64 | 5.85 | 3.912 | 1.414", "3.18 | 7.04 | 5.799 | 2.611"]}, "host_crystal": {"primitive_cell_Å": ["5.1136 0.0000 -0.0068", "0.0000 5.1816 0.0000", "-0.8647 0.0000 5.2237"], "supercell_matrix": [[-1, 2, -1], [1, 2, 1], [2, -1, -1]], "nearest_image_Å": 12.4, "means_over_directions_in_r²SCAN": {"optical_permittivity": 4.55, "static_permittivity": 17.6, "mean_longitudinal_optical_phonon_meV": 83}, "masses_of_one_band_and_valley_in_HSE06": {"electron": {"density_of_states": 1.6, "harmonic_mean": 1.3}, "hole": {"density_of_states": 3.1, "harmonic_mean": 2.7}}}, "notes_on_the_results": {"notes_with_values_in_HSE06_unless_they_name_another_method": ["In_Hf–H_i(-1) is never the lowest charge (a negative U), by at least 1.24 eV: 0 and -2 are equal at 4.37 eV from the valence band's edge.", "This In_Hf–H_i(-2) lies 2.63 eV above the lowest that was found at that charge, and so is metastable. The level between the two charges' lowest states is at 3.13 eV from the valence band's edge.", "At the other charge's structure In_Hf–H_i(-2) has a lower electronic state than the one whose values are given: by 0.06 eV in HSE06 (net spin 0 μB), 0.07 eV in DD-r²SCAN (net spin 0 μB) and 0.06 eV in HISS (net spin 0 μB).", "In the search for starts this pair at -2 lay above its separated parts at every Fermi level, so there it isn't bound, and would last only while they can't move.", "In HSE06 and r²SCAN the level lies outside the gap, so one of the two charges would give up its carrier to a band."]}, "run_times": ["HSE06 relaxation and search for lower electronic states in our DFT code, 4 runs (145 atoms): 34 to 42 s each on one H100.", "HSE06 in our DFT code: both charges' relaxations, the points of both curves, and the searches for lower electronic states (145 atoms): 237 s on one H100.", "HSE06 relaxation of the perfect supercell, and band edges in the primitive cell, in our DFT code (144 atoms): 19 s on one H200.", "HSE06 electron–phonon couplings with the band edges in our DFT code (145 atoms): 91 s on one H100.", "DD-r²SCAN in our DFT code: both charges' relaxations, the points of both curves, and the searches for lower electronic states (145 atoms): 420 s on one H100.", "DD-r²SCAN relaxation of the perfect supercell, and band edges in the primitive cell, in our DFT code (144 atoms): 17 s on one H200.", "HISS in our DFT code: both charges' relaxations, the points of both curves, and the searches for lower electronic states (145 atoms): 314 s on one H100.", "HISS relaxation of the perfect supercell, and band edges in the primitive cell, in our DFT code (144 atoms): 49 s on one H200.", "r²SCAN in our DFT code: both charges' relaxations, the points of both curves, and the searches for lower electronic states (145 atoms): 1,216 s on 32 vCPUs (Intel Xeon 6975P-C).", "r²SCAN relaxation of the perfect supercell, and band edges in the primitive cell, in our DFT code (144 atoms): 20 s on 32 vCPUs (AMD EPYC)."]}